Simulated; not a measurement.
{"formula": "C14H20O6", "space_group": "P-1", "property": "band gap", "method": {"name": "HSE06, without phonons or spin–orbit coupling, but for the values that name the coupling", "program": "dft", "known_error": "In our tests on crystals of molecules or rare-gas atoms, HSE06's gap was 2 to 4.6 eV narrower than our G₀W₀'s and 3.8 narrower than one measured band gap, though 0.3 above one edge of absorption."}, "notes": ["HSE06's band edges were sought on its k-mesh, at points where the ground state's bands lie at or near their edges, and where its own levels pointed to a narrower gap. So a place that symmetry doesn't fix is usually taken from those bands, and is only rough.", "Coordinates of k are in the reciprocal axes of the conventional cell."], "structure": {"cell": {"a": 6.396, "b": 8.243, "c": 7.877, "alpha": 103.27, "beta": 107.91, "gamma": 107.79}, "sites": [["C", "2i", 0.0077, 0.2084, 0.3699], ["C", "2i", 0.1111, 0.4048, 0.8942], ["C", "2i", 0.1025, 0.6956, 0.0728], ["C", "2i", 0.2028, 0.6064, 0.9764], ["C", "2i", 0.2115, 0.8924, 0.1503], ["C", "2i", 0.2071, 0.1646, 0.3356], ["C", "2i", 0.4295, 0.2287, 0.5176], ["H", "2i", 0.0348, 0.8468, 0.5255], ["H", "2i", 0.0695, 0.3673, 0.741], ["H", "2i", 0.0645, 0.3562, 0.4252], ["H", "2i", 0.1549, 0.8499, 0.761], ["H", "2i", 0.2607, 0.3663, 0.9511], ["H", "2i", 0.2533, 0.2183, 0.2312], ["H", "2i", 0.3838, 0.1671, 0.6174], ["H", "2i", 0.4403, 0.8236, 1.0001], ["H", "2i", 0.4305, 0.806, 0.5116], ["H", "2i", 0.5006, 0.3768, 0.5863], ["O", "2i", 0.1058, 0.9654, 0.2498], ["O", "2i", 0.3864, 0.9872, 0.1292], ["O", "2i", 0.393, 0.6899, 0.9451]], "relaxed_in": "r²SCAN+rVV10", "starting_structure": "a measured one from the Crystallography Open Database"}, "values": {"band_gap_eV": 4.48, "gap_type": "indirect", "valence_top_at": "zone-boundary point k = (0, 0, 0.5)", "conduction_bottom_at": "near k = (−0.47, 0.29, 0.5)", "least_direct_gap_eV": 4.58, "least_direct_gap_at": "zone-boundary point k = (0, 0, 0.5)", "band_gap_with_spin_orbit_eV": 4.48}, "ground_state": {"method": "r²SCAN+rVV10", "program": "dft", "energy_above_hull_meV_per_atom": 150, "band_gap_eV": 3.58, "magnetic_order": "none"}, "notes_on_the_results": {"notes": ["Spin–orbit coupling doesn't change the gap in r²SCAN on this structure, and so is taken not to change HSE06's.", "The remaining notes are on the crystal's structure and ground state.", "Its volume ends 7% smaller and its cell's c ends 6% shorter than in the measured structure from which it began. The calculation leaves out thermal and zero-point expansion."]}, "run_times": {"this_property": ["HSE06 single point with band energies (40 atoms, 3×3×3 k-mesh, bands at 9 k-points): 37 s on 16 vCPUs (Intel Xeon).", "r²SCAN single point, 2 runs (40 atoms): 5 s (36 k-points) and 16 s (120 k-points) on 16 vCPUs (Intel Xeon).", "r²SCAN single point with band energies, 3 runs (40 atoms, 36 k-points): from 13 s (bands at 45 k-points) to 16 s (bands at 53 k-points) on 16 vCPUs (Intel Xeon), summing to 44 s.", "r²SCAN+SOC single point with band energies (40 atoms, 36 k-points, with a search for the band edges over many further k-points): 49 s on 16 vCPUs (Intel Xeon).", "Together these used 40 vCPU-minutes.", "Of these, the runs added for a study of the band edges with spin–orbit coupling (methods run: r²SCAN, r²SCAN+SOC) used 30 vCPU-minutes.", "A calculation may also rest on runs that weren't added for it."]}}